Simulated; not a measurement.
{"formula": "Ni5IrZn6", "space_group": "Cmmm", "property": "Bader charges", "method": {"name": "r²SCAN, with Bader's analysis of the density", "program": "our DFT code", "known_error": "In our tests on over 100 crystals, our DFT code's and VASP's mean charges of an element differed by 0.01 e in the median, and by about 0.3 e at most, in perchlorates, where our DFT code's match a calculation with all the electrons."}, "notes": ["Sites are numbered by element in the order of the structure's list, and are given only where an element's atoms differ by 0.05 e or more.", "A Bader charge is not an oxidation state: in a salt it's usually smaller, and in an alloy it also counts how the atoms share the space.", "Our own script averages the atoms' charges, and gives any maximum of the density on a bond between two like atoms of a non-metal or metalloid to those atoms.", "Electrons between the atoms, as in an electride, count as an atom's unless the density has a maximum there.", "The values leave out spin–orbit coupling."], "values": {"mean_charges_e": {"Ni": -0.18, "Ir": -0.94, "Zn": 0.31}, "charges_of_unlike_sites_e": {"Ni1": -0.15, "Ni2": -0.24, "Ni3": -0.14}, "mean_basin_volumes_Å3": {"Ni": 12.0, "Ir": 18.2, "Zn": 10.9}}, "structure": {"cell": {"a": 4.072, "b": 12.213, "c": 5.762}, "sites": [["Ni", "2a", 0, 0, 0], ["Ni", "4i", 0, 0.332, 0], ["Ni", "4j", 0, 0.3345, 0.5], ["Ir", "2d", 0, 0, 0.5], ["Zn", "4l", 0, 0.5, 0.2378], ["Zn", "8n", 0, 0.1703, 0.2463]], "relaxed_in": "r²SCAN", "starting_structure": "a calculated one from the Alexandria database"}, "ground_state": {"method": "r²SCAN", "program": "our DFT code", "energy_above_hull_meV_per_atom": 3, "magnetic_order": "none"}, "run_times": {"this_property": ["Our DFT code, r²SCAN single point with Bader charges (12 atoms, 576 k-points): 68 s on 4 vCPUs (AMD EPYC)."]}}